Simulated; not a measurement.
{"material": "amorphous Y₀.₉Sc₀.₁O₁.₅ on 4H-SiC", "family": "amorphous insulators on GaN and silicon carbide", "design": {"channel": "4H-SiC", "host": "Y", "guest": "Sc", "share": 0.1, "nitrogen": 0}, "what": "band alignment of amorphous Y₀.₉Sc₀.₁O₁.₅ on 4H-SiC(0001)", "method": "The line-up is the mean of 10 stacks in r²SCAN, and the insulator's edges are the median of 6 vibrating cells in dielectric-dependent PBE0. All were quenched with the learned potential PET-MAD. The channel's edges are HSE06's, with spin–orbit coupling. The code is our DFT code, but for the channel's lattice and spin–orbit shift and the permittivity, which are VASP's. The interfaces are abrupt, with no interlayer. A stack has a gap if r²SCAN gives it over 0.3 eV at its one k-point. The others are averaged in, and the barriers are unsound if they are the majority. The optical permittivity is from r²SCAN in VASP.", "check_against_measurements": {"summary": "Barriers for holes were compared with 18 photoemission values from three groups, mostly of simple oxides on GaN. A change of insulator within one group's values was 0.63 eV off, against 1.03 eV for predicting no change, but among the metal oxides alone it was hardly better than predicting no change. Barriers for electrons failed the same check (1.6 eV off, no better than no change), and oxynitrides, the interface's own dipole and the other properties are unchecked.", "properties": {"barrier for holes": {"bar": "missed, with an error in a change of 0.63 eV, where 0.5 was allowed and predicting no change gives 1.03", "least_change_taken_as_resolved": "0.65 eV"}}, "failed": {"barrier for electrons": "an error in a change of 1.63 eV, against a bar of 0.50 and 1.60 for predicting no change"}}, "known_limit": "Against 12 measured cases on GaN and SiC, ten of this method's conduction edges were within about 0.8 eV, as often high as low. MgO's was about 3 eV too low, and that of an oxide of Al and Ti 1.5 eV too high. So a change in the barrier for electrons between insulators was no better than predicting none.", "caveats": ["By our own rule, a cell is partly crystallised if its cations' strongest Bragg peak is over half a perfect crystal's. Glassy ones have 0.15 to 0.4 of it, and some lie between.", "The hybrid's gaps of these glasses can miss those of real films by about 2 eV either way. Silica's is 9.9 eV against a measured 8.9 (Afanas'ev and Stesmans, 2000), and MgO's barriers on GaN are 2.3 eV for holes and 0.1 for electrons, against a measured 1.2 and 2.8 (Supardan and colleagues, 2019)."], "percent_of_stacks_with_a_gap": 100.0, "channel_gap_ev": 3.137, "values": {"electron_barrier_ev": 0.103, "hole_barrier_ev": 2.412, "insulator_gap_ev": 5.652, "density_g_cm3": 4.791, "optical_permittivity": 3.77}, "standard_errors_of_sampling": {"electron_barrier_ev": 0.153, "hole_barrier_ev": 0.141, "insulator_gap_ev": 0.112, "density_g_cm3": 0.027, "optical_permittivity": 0.026}, "partly_crystallised_but_counted_with_the_rest": {"stacks": "3 of 10", "cells_of_the_glass": "2 of 6"}, "definitions": "The barrier for holes is the channel's valence edge less the insulator's, and that for electrons is the insulator's conduction edge less the channel's. By our own rule, the glass's valence edge passes over one filled level for every 20 anions, which in oxides usually puts it 0.2 to 0.7 eV under the highest, and with nitrogen can put it further. Its conduction edge passes over up to as many empty levels that are spread over fewer than ten atoms.", "run_times": ["r²SCAN and HSE06 on the channel's crystal in our DFT code (8 atoms): 8 s on 16 vCPUs (Intel Xeon).", "melt, quench and vibrations of the glass with PET-MAD, 6 runs (100 atoms): 819 to 1,998 s each on 4 vCPUs (AMD EPYC, Intel Xeon).", "r²SCAN relaxation of the glass in our DFT code, 6 runs (100 atoms): 170 to 833 s each on 16 vCPUs (AMD EPYC, Intel Xeon).", "levels of the glass in our DFT code, once with HSE06 and twice with dielectric-dependent PBE0, 6 runs (100 atoms): 193 to 390 s each on 16 vCPUs (AMD EPYC).", "melt and quench of the insulator on the channel with PET-MAD, 10 runs (275 atoms): 743 to 4,496 s each on 16 vCPUs (AMD EPYC, Intel Xeon).", "r²SCAN relaxation of the stack in our DFT code, 10 runs (371 atoms): 189 to 1,110 s each on 16 vCPUs (AMD EPYC, Intel Xeon)."]}